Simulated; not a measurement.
{"formula": "Ac2MgIrO6", "space_group": "P2_1/c", "property": "band gap", "method": {"name": "HSE06, without phonons or spin–orbit coupling", "program": "The DFT code (and the DFT code for the ground state's spin–orbit coupling)", "known_error": "In our one test on a magnet of a 4d or 5d metal HSE06's gap was about 2 eV wider than the measured one, and in 44 magnetic insulators of 3d metals it missed by 0.7 eV on average."}, "notes": ["The least direct gap is taken within one spin.", "HSE06's band edges were sought on its k-mesh, at points where the ground state's bands lie at or near their edges, and where its own levels pointed to a narrower gap. So a place that symmetry doesn't fix is usually taken from those bands, and is only rough.", "HSE06 with spin–orbit coupling isn't set up here for magnets.", "Spin–orbit coupling, which is left out, may change this gap.", "An atomic sphere holds only a third to three quarters of a 4d or 5d ion's spin.", "Coordinates of k are in the reciprocal axes of the conventional cell.", "The remaining notes are on the crystal's structure and ground state.", "The ground state's two gaps alone don't show whether spin–orbit coupling has inverted the bands.", "Without a U, r²SCAN can turn an insulating oxide or halide with moments into a metal.", "The magnetic orders were compared without spin–orbit coupling, which is strong on Ir, and can change which is lowest.", "r²SCAN can give a metal moments that are too large, or that the real one lacks, and can choose the wrong order."], "caution": "Some of these results are doubtful; see the notes after them.", "structure": {"cell": {"a": 5.762, "b": 5.637, "c": 9.825, "beta": 126.1}, "sites": [["Mg", "2a", 0, 0, 0], ["Ac", "4e", 0.2534, 0.0095, 0.7501], ["Ir", "2d", 0.5, 0, 0.5], ["O", "4e", 0.1929, 0.0021, 0.2529], ["O", "4e", 0.2714, 0.7376, 0.0345], ["O", "4e", 0.2944, 0.2444, 0.0315]], "relaxed_in": "r²SCAN", "starting_structure": "a guess, made by putting other elements into another crystal's structure, and relaxing or resizing it with learned potentials"}, "values": {"band_gap_eV": 1.24, "gap_type": "indirect", "valence_top_at": "zone-boundary point k = (0.5, 0.5, −0.5)", "conduction_bottom_at": "zone-boundary point k = (0.5, 0, −1)", "least_direct_gap_eV": 1.38, "least_direct_gap_at": "near k = (0.5, 0.38, −1)", "band_gap_with_spin_orbit_eV": null, "sizes_of_the_largest_moments_within_atomic_spheres_μB": {"Ir": 0.5}}, "ground_state": {"method": "r²SCAN", "program": "The DFT code, and the DFT code for spin–orbit coupling, in r²SCAN's locally collinear form", "energy_above_hull_meV_per_atom": 0, "band_gap_eV": 0.0, "band_gap_with_spin_orbit_eV": 0.25, "magnetic_order": "ferromagnetic"}, "notes_on_the_results": {"notes": ["Both edges belong to the minority spin.", "HSE06 can hold up moments and open a false gap in a compound of a 4d or 5d metal that is really a metal, as many ruthenates and molybdates are.", "The structure was relaxed as a metal's, since r²SCAN leaves it no gap.", "The remaining notes are on the crystal's structure and ground state.", "Spin–orbit coupling takes the ground state's largest spin moment from 0.46 to 0.12 μB.", "The run with the coupling has a gap of 0.25 eV, and the ground state has none without it, where one under 0.05 eV counts as none. With the coupling, single spins ended up to 51° from their starting order and axis, so its changes include that.", "With spin–orbit coupling, Ir's spin density can point many ways within each atom, and r²SCAN has no unique form for that. The run with it takes the locally collinear form, which follows the spin's direction at each point. The gap and Ir's spin can depend strongly on that choice, and on the code. The projected form, which is the DFT code's default and takes only the spin along one axis, tends to give narrower gaps, and the multicollinear form wider ones. None is known to be the most accurate."]}, "run_times": {"this_property": ["HSE06 single point with band energies, 3 runs (20 atoms, 32 k-points, spin-polarised): from 92 s (bands at 1 k-point) to 1.7 min (bands at 5 k-points) on 32 vCPUs (Intel Xeon), summing to 4.9 min."]}}